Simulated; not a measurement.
{"formula": "C10H12BrNO2", "space_group": "P2_1", "property": "effective masses", "method": {"name": "r²SCAN+rVV10 without spin–orbit coupling or phonons, as the bare bands' conductivity masses, averaged over each edge's carriers at 300 K", "program": "The DFT code and BoltzTraP2 26.3.1"}, "notes": ["A carrier's mass is the harmonic mean over directions.", "The distance to the next band is the least at one k-point, among the states within 0.1 eV of the edge.", "Values are capped at 50 mₑ. A heavier mass is only rough, and the interpolation's noise can make it far too light.", "Coordinates of k are in the reciprocal axes of the conventional cell.", "The remaining notes are on the crystal's structure and ground state.", "In a crystal of molecules, the gap in r²SCAN+rVV10 was typically 35 to 45% narrower than by G₀W₀ in our tests."], "caution": "Some of these results are doubtful; see the notes after them.", "values": {"electron_mass_mₑ": 8.3, "electron_masses_by_direction_mₑ": {"along a": 3.8, "along b": 11, "normal to the ab plane": "over 50"}, "electron_density_of_states_mass_mₑ": 7.9, "effective_density_of_conduction_states_at_300_K_per_cm3": 5.5e+20, "conduction_bottom_at": "zone-boundary point k = (0.5, 0, 0)", "distance_to_the_next_conduction_band_eV": 0.0, "hole_mass_mₑ": 13, "hole_masses_by_direction_mₑ": {"along a": 4.3, "along b": "over 50", "normal to the ab plane": "over 50"}, "hole_density_of_states_mass_mₑ": 15, "effective_density_of_valence_states_at_300_K_per_cm3": 1.4e+21, "valence_top_at": "near k = (0.5, 0.36, 0)", "distance_to_the_next_valence_band_eV": 0.0}, "structure": {"cell": {"a": 4.716, "b": 9.197, "c": 11.538, "beta": 96.3}, "sites": [["C", "2a", 0.0117, -0.0102, 0.48], ["C", "2a", 0.0731, 0.0809, 0.3899], ["C", "2a", 0.1707, 0, 0.5881], ["C", "2a", 0.1598, 0.7164, 0.1317], ["C", "2a", 0.292, 0.1815, 0.4065], ["C", "2a", 0.2829, 0.729, 0.2577], ["C", "2a", 0.3347, 0.3257, 0.0863], ["C", "2a", 0.3903, 0.1023, 0.6065], ["C", "2a", 0.4513, 0.1924, 0.5151], ["C", "2a", 0.4511, 0.8413, 1.0002], ["H", "2a", 0.0182, 0.8091, 0.1136], ["H", "2a", 0.0338, 0.617, 0.1181], ["H", "2a", 0.1608, 0.4122, 0.5337], ["H", "2a", 0.1238, 0.9304, 0.6596], ["H", "2a", 0.1084, 0.7288, 0.3131], ["H", "2a", 0.1452, 0.3897, 0.0569], ["H", "2a", 0.2726, 0.2133, 0.0991], ["H", "2a", 0.3404, 0.2519, 0.3361], ["H", "2a", 0.4055, 0.8298, 0.2726], ["H", "2a", 0.3786, 0.7716, 0.4732], ["H", "2a", 0.4271, 0.3729, 0.1687], ["H", "2a", 0.4678, 0.6228, 0.0298], ["O", "2a", 0.3517, 0.9623, 0.0222], ["O", "2a", 0.4668, 0.6069, 0.2851], ["N", "2a", 0.3727, 0.7184, 0.0503], ["Br", "2a", 0.1527, 0.5679, 0.7568]], "relaxed_in": "r²SCAN+rVV10", "starting_structure": "a measured one from the Crystallography Open Database"}, "ground_state": {"method": "r²SCAN+rVV10", "program": "dft", "energy_above_hull_meV_per_atom": 217, "magnetic_order": "none"}, "notes_on_the_results": {"notes": ["The conduction band comes within 0.02 eV of its bottom at the zone-boundary point k = (0.5, 0, −0.5) too.", "Electrons, whose edge lies at the zone-boundary point k = (0.5, 0, 0): 3.75 mₑ along a, 10.8 along b and 1700 normal to the ab plane, with a harmonic mean of 8.34. Their band comes within 0.02 eV of that edge at the zone-boundary point k = (0.5, 0, −0.5), where the gap counts as direct. Their density-of-states mass, with all bands and valleys, is 7.88 mₑ. At the edge's own wavevector, the next band lies 0.09 eV higher. Among the states within 0.1 eV of the edge, that vertical distance falls to zero.", "The valence band comes within 0.02 eV of its top at the zone-boundary point k = (0.5, 0, −0.5) too.", "Holes, whose edge lies at a point near k = (0.5, 0.36, 0): 4.34 mₑ along a, 210 along b and 730 normal to the ab plane, with a harmonic mean of 12.7. Their band comes within 0.02 eV of that edge at the zone-boundary point k = (0.5, 0, −0.5), where the gap counts as direct. Their density-of-states mass, with all bands and valleys, is 14.5 mₑ. At the edge's own wavevector, the next band lies 0.01 eV lower. Among the states within 0.1 eV of the edge, that vertical distance falls to zero.", "HSE06 puts the valence top at zone-boundary point k = (0.5, 0, 0), so the holes' masses may differ from these.", "The remaining notes are on the crystal's structure and ground state.", "Its volume ends 8% smaller than in the measured structure from which it began. The calculation leaves out thermal and zero-point expansion."], "on_the_method": {"known_error": "We have no test on crystals of molecules or on bands as narrow as its electrons' and holes', whose masses depend strongly on the functional, and whose real carriers often hop as small polarons."}}, "run_times": {"this_property": ["r²SCAN+rVV10 single point with band energies, 5 runs (52 atoms, 20 k-points): from 9 s (bands at 2 k-points) to 95 s (bands at 320 k-points) on 16 vCPUs, summing to 4.1 min.", "BoltzTraP2, band interpolation and Boltzmann transport (52 atoms, 5 bands, 156 irreducible k-points): 3 s on 4 vCPUs (AMD EPYC).", "Together these used 66 vCPU-minutes."]}}